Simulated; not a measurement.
{"formula": "Y4Fe4In", "space_group": "C2/m", "property": "altermagnetism and spin splitting", "method": {"name": "r²SCAN", "program": "dft", "known_error": "Its classing of a given order agreed with a second analysis for all 137 antiferromagnets in our tests, so it is as sure as the calculated order and structure."}, "notes": ["These values belong to the calculated collinear order, which may well not be the real one, and another order would have others.", "In the calculated order, spins are parallel out to 2.35 Å, and opposed in all of the Fe2–Fe2 pairs at 3.19 Å and in none of the Fe1–Fe2 pairs at 3.78 Å. An element's sites are numbered as they come in the structure. The real crystal's pattern can be another.", "The remaining notes are on the crystal's structure and ground state.", "r²SCAN puts the magnetic metals Cr, Fe and Co too low in energy beside many of their compounds, so one that has been made can seem unstable, most of all where that element is among its competing phases.", "r²SCAN can give a metal moments that are too large, or that the real one lacks, and can choose the wrong order."], "caution": "The crystal's structure or ground state is in some doubt; see the notes after the results.", "values": {"is_altermagnet": false, "largest_spin_moment_within_a_sphere_μB": 2.55}, "structure": {"cell": {"a": 10.598, "b": 4.407, "c": 8.88, "beta": 109.99}, "sites": [["Y", "4i", 0.1068, 0, 0.3904], ["Y", "4i", 0.2405, 0, 0.8359], ["Fe", "4i", 0.402, 0, 0.3865], ["Fe", "4i", 0.4641, 0, 0.1604], ["In", "2a", 0, 0, 0]], "relaxed_in": "r²SCAN", "starting_structure": "a guess, made by putting other elements into a known structure and scaling its cell"}, "ground_state": {"method": "r²SCAN", "program": "dft", "energy_above_hull_meV_per_atom": 205, "magnetic_order": "antiferromagnetic"}, "notes_on_the_results": {"notes": ["It isn't an altermagnet, since a translation takes one spin's atoms to the other's, which makes the two spins' bands the same at every k-point. None of the orders that were searched is one.", "The remaining notes are on the crystal's structure and ground state.", "In its magnetic order, a distortion shifts atoms by up to 0.03 Å, which is averaged out in the structure that is given."]}}